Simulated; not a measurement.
{"conductor": "Co (fcc)", "space_group": "Fm-3m (225)", "shape": "a free-standing wire along [110]", "atoms_in_the_bare_cut's_repeat": "Co7", "nominal_diameter_nm_at_PBEsol's_lattice": 0.61, "series": ["The wires of Co (fcc) along [110]"], "about": "The ballistic conductance counts the channels that are open along the current, with the atoms at rest. It's the most that this perfect periodic structure could pass, with ideal contacts, and isn't a resistivity: a real line conducts far less once it's longer than a mean free path, and roughness can scatter its surface's states most.", "method": "Plane-wave PAW DFT in VASP, in PBEsol, r²SCAN and RPBE, at 450 eV, with the datasets Co, about 11 Å of vacuum and no dipole correction. The structure is PBEsol's, and in r²SCAN and RPBE it's scaled evenly to that method's own bulk volume, without being relaxed again. The self-consistent run, which gives the work function, has a Gaussian smearing of 0.06 eV, and k-points that span 60 Å or more. In its fixed potential we took the bands and their slopes at 104 k-points in PBEsol, on a mesh that is 4 times as fine near the Fermi level. Our own script then continued each level linearly across its cell of that mesh, found the chemical potential at 300 K, and averaged the number of open channels over the electrons' energies. The bulk's values are calculated likewise, along the same direction. The nominal diameter and cross-section are those of a cylinder that holds the conductor's atoms at the bulk's mean volume for an atom. The excess energy is at 0 K, over as much of the bulk crystal as its atoms make. 1 fΩ m² is 10⁻¹⁵ Ω m², and one quantum is 77.5 µS.", "structure_found_by": "Of the round cuts of about this diameter through the crystal, we took the one that breaks the fewest bonds for its girth, by a count of bonds and not by DFT. It keeps PBEsol's bulk lattice along its axis, in the shortest repeat. PBEsol relaxed all its atoms, both as cut and from a shaken start with no symmetry. The shaken one ended no lower, to within 4 meV, so PBEsol then relaxed the other. Longer repeats and other packings weren't searched, so it needn't be the lowest form, and a real wire might reconstruct or break up. PBEsol's relaxation has 0.1 eV of smearing, and k-points that span 80 Å or more. With those it also tried a start with parallel moments and one with mixed signs. As in the bulk, it was relaxed with moments, and the lowest state was kept. The other methods start from its moments. Each method's final run also started from larger moments, whose state is taken, with no further relaxation, if it's over 3 meV lower. PBEsol was also searched again with its final run's settings, from parallel and mixed moments, and the lowest settled state is taken if it's over 3 meV lower, in that method alone and with no further relaxation. Another magnetic order may be lower still.", "tests": "Our sums gave free electrons' exact conductance within 1% in one, two and three dimensions, but they can miscount at a node or a small gap, usually upwards, unless the mesh there is very fine. Several metals' bulk conductances are within about 1% of those that a second code, our DFT code, gave by another method, and CoSi's and CuAl2's within 3%. A finer mesh moved most tested bulks' by at most about 1%. In six wires, of Cu, Ru, Mo, NiAl, CoSi and NbAs, a cutoff of 600 eV, 5 Å more vacuum or denser k-points in the self-consistent run moved r²SCAN's conductance by at most 1.3%, its excess energy by 0.2% and its work function by 0.09 eV (2%). Two other settings matter more. ", "lab_check": "The conductance hasn't been checked against measurements. The work functions missed our check, on 24 clean faces of ten elements, in films of 1.5 nm or more, against Derry, Kern and Worth's recommended values (as arXiv:1902.07811 quotes them). On average r²SCAN's were 0.28 eV (5.9%) off, PBEsol's 0.20 eV (4.2%) and RPBE's 0.41 eV (8.7%), mostly too low, where our mark was 5%. Their changes between faces were 38 to 43% off, against a mark of 35%, though about 89% had the right sign.", "doubts": ["Some of these results are doubtful; see the notes after them."], "results": {"PBEsol": {"ballistic_conductance_along": {"[110]": {"in_quanta_of_2e2_over_h": 7.84, "per_area_of_the_cross_section_per_fOhm_m2": 2.05, "the_bulk's_per_fOhm_m2": 1.66, "over_the_bulk's": 1.23, "quanta_with_the_chemical_potential_shifted_by_eV": {"-0.2": 6.57, "-0.1": 7.37, "+0.1": 6.98, "+0.2": 7.39}, "percent_in_the_up_spin": 37, "conductivity_over_the_bulk's_if_all_states_had_one_lifetime": 1.1}}, "density_of_states_at_the_chemical_potential_per_eV_and_atom_of_the_conductor": 1.93, "the_bulk's_density_of_states": 1.17, "work_function_eV": 4.51, "excess_energy_eV_per_atom": 1.29, "excess_energy_per_nominal_surface_J_m2": 3.06, "moments_in_the_atoms'_spheres_muB": {"least": 1.66, "most": 1.79, "sum": 12.34}}, "r²SCAN": {"lengths_scaled_by": 1.0144, "ballistic_conductance_along": {"[110]": {"in_quanta_of_2e2_over_h": 5.48, "per_area_of_the_cross_section_per_fOhm_m2": 1.39, "the_bulk's_per_fOhm_m2": 1.3, "over_the_bulk's": 1.07, "quanta_with_the_chemical_potential_shifted_by_eV": {"-0.2": 5.82, "-0.1": 5.24, "+0.1": 6.0, "+0.2": 6.57}, "percent_in_the_up_spin": 55, "conductivity_over_the_bulk's_if_all_states_had_one_lifetime": 1.09}}, "density_of_states_at_the_chemical_potential_per_eV_and_atom_of_the_conductor": 0.859, "the_bulk's_density_of_states": 0.623, "work_function_eV": 4.29, "excess_energy_eV_per_atom": 1.214, "excess_energy_per_nominal_surface_J_m2": 2.8, "moments_in_the_atoms'_spheres_muB": {"least": 1.85, "most": 2.0, "sum": 13.75}}, "RPBE": {"lengths_scaled_by": 1.0254, "ballistic_conductance_along": {"[110]": {"in_quanta_of_2e2_over_h": 7.67, "per_area_of_the_cross_section_per_fOhm_m2": 1.9, "the_bulk's_per_fOhm_m2": 1.59, "over_the_bulk's": 1.19, "quanta_with_the_chemical_potential_shifted_by_eV": {"-0.2": 5.98, "-0.1": 6.82, "+0.1": 7.03, "+0.2": 7.05}, "percent_in_the_up_spin": 39, "conductivity_over_the_bulk's_if_all_states_had_one_lifetime": 1.12}}, "density_of_states_at_the_chemical_potential_per_eV_and_atom_of_the_conductor": 1.97, "the_bulk's_density_of_states": 1.24, "work_function_eV": 4.2, "excess_energy_eV_per_atom": 1.019, "excess_energy_per_nominal_surface_J_m2": 2.3, "moments_in_the_atoms'_spheres_muB": {"least": 1.74, "most": 1.86, "sum": 12.86}}}, "agreement_on_the_conductance_per_area": {"[110]": {"range_across_methods_as_percent_of_their_mean": 37, "it_is": "above the bulk's in every method"}}, "inside_the_wire": {"about": "In PBEsol. The shares of the conductance along [110] weigh each state by its projections on the atoms' spheres, which favour d orbitals.", "a_bond_joins_atoms_of_the_ideal_cut_within_A": 2.94, "percent_of_the_bulk's_bonds_lost": 36, "mean_change_in_a_bond's_length_percent": -2.3, "widest_distance_across_between_nuclei_A": 4.7, "percent_of_atoms_that_lost_a_bond": 86, "percent_of_the_conductance_on_those": 88}, "structure_in_PBEsol": {"repeat_A": [[2.4482, 0.0, 0.0]], "currents'_directions": {"[110]": [1.0, 0.0, 0.0]}, "atoms_A": [["Co", 0.0, 3.975, 6.885], ["Co", 1.224, 4.654, 8.819], ["Co", 1.224, 6.024, 6.878], ["Co", 1.224, 1.926, 6.891], ["Co", 1.224, 3.296, 4.951], ["Co", 0.0, 2.631, 8.787], ["Co", 0.0, 5.319, 4.982]], "their_moments_muB": [1.67, 1.8, 1.8, 1.8, 1.8, 1.76, 1.76]}, "notes_on_the_results": {"doubts": ["A start with moments didn't settle or gave no result, so a lower magnetic state may be missed.", "In PBEsol a start from larger moments didn't settle or gave no result."]}, "run_times": ["PBEsol relaxation of a bulk crystal, in VASP, 2 runs (1 atoms): 10 to 25 s each on 16 vCPUs (AMD EPYC).", "PBEsol bands of a bulk crystal, in VASP (1 atoms): 62 s on 16 vCPUs (AMD EPYC).", "r²SCAN relaxation of a bulk crystal, in VASP, 2 runs (1 atoms): 33 to 88 s each on 16 vCPUs (AMD EPYC, Intel Xeon).", "r²SCAN bands of a bulk crystal, in VASP (1 atoms): 615 s on 16 vCPUs (Intel Xeon).", "RPBE relaxation of a bulk crystal, in VASP, 2 runs (1 atoms): 8 to 26 s each on 16 vCPUs (AMD EPYC, Intel Xeon).", "RPBE bands of a bulk crystal, in VASP (1 atoms): 93 s on 16 vCPUs (AMD EPYC).", "PBEsol relaxation of a wire, in VASP, 3 runs (7 atoms): 109 to 213 s each on 16 vCPUs (AMD EPYC, Intel Xeon).", "PBEsol single point of a wire, in VASP, 5 runs (7 atoms): 102 to 3,399 s each on 16 vCPUs (AMD EPYC, Intel Xeon).", "single point or bands in VASP, with no result: 3,830 s on 16 vCPUs (AMD EPYC).", "PBEsol bands of a wire, in VASP (7 atoms): 518 s on 16 vCPUs (AMD EPYC).", "PBEsol single point of a bulk crystal, in VASP (1 atoms): 160 s on 16 vCPUs (Intel Xeon).", "r²SCAN bands of a wire, in VASP (7 atoms): 943 s on 16 vCPUs (AMD EPYC).", "r²SCAN single point of a wire, in VASP (7 atoms): 990 s on 16 vCPUs (AMD EPYC).", "r²SCAN single point of a bulk crystal, in VASP (1 atoms): 451 s on 16 vCPUs (AMD EPYC).", "RPBE bands of a wire, in VASP (7 atoms): 404 s on 16 vCPUs (AMD EPYC).", "RPBE single point of a wire, in VASP (7 atoms): 339 s on 16 vCPUs (AMD EPYC).", "RPBE single point of a bulk crystal, in VASP (1 atoms): 153 s on 16 vCPUs (AMD EPYC)."]}